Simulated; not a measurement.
{"formula": "Tl3CeSb3Se8", "space_group": "R-3m", "property": "electric field gradients and quadrupole couplings", "method": {"name": "r²SCAN+rVV10", "program": "dft", "known_error": "In our tests on 74 crystals, 83 quadrupole couplings of various elements lay typically 10% from the measured ones, and within 25% four times in five, though small ones can be far off."}, "notes": ["The gradients are for atoms at rest. Vzz is the tensor's principal value of largest size. A coupling is the size of eQVzz/h, for the isotope's tabulated quadrupole moment Q (Stone, IAEA, INDC(NDS)-0833, 2021). A site's number counts its element's sites in the structure's order.", "Spin–orbit coupling is left out, which can move the gradients at and beside Tl, Ce and Sb. In our tests it moved some heavy elements' by next to nothing, and Bi's in Bi₂Se₃ by over half.", "We haven't compared a gradient at Tl with measurement, so the known error doesn't cover it.", "The remaining notes are on the crystal's structure and ground state.", "r²SCAN leaves the 4f electron of trivalent Ce at the Fermi level, which can make an insulator a metal. A partly filled 4f shell has several states in r²SCAN, and a calculation can end in one that is up to 0.1 eV per atom above the lowest."], "caution": "The crystal's structure or ground state is in some doubt; see the notes after the results.", "values": {"sites": {"Tl": {"Vzz_1e21_V_per_m2": -7.24, "asymmetry": 0.19}, "Ce": {"Vzz_1e21_V_per_m2": null}, "Sb": {"Vzz_1e21_V_per_m2": 2.53, "asymmetry": 0.31, "Vzz_axis": "at right angles to c", "isotope": "121Sb", "quadrupole_coupling_size_MHz": 33.2, "highest_NQR_line_MHz": 9.79}, "Se1": {"Vzz_1e21_V_per_m2": -0.48, "asymmetry": 0.0}, "Se2": {"Vzz_1e21_V_per_m2": -19.5, "asymmetry": 0.04}}}, "structure": {"cell": {"a": 8.3, "c": 22.568}, "sites": [["Tl", "9d", 0.5, 0, 0.5], ["Ce", "3a", 0, 0, 0], ["Sb", "9e", 0.5, 0, 0], ["Se", "6c", 0, 0, 0.2619], ["Se", "18h", 0.1667, 0.8333, 0.0701]], "relaxed_in": "r²SCAN+rVV10", "starting_structure": "a calculated one from the Alexandria database"}, "ground_state": {"method": "r²SCAN+rVV10", "program": "dft", "energy_above_hull_meV_per_atom": 37, "magnetic_order": "none"}, "notes_on_the_results": {"notes": ["In 10²¹ V/m², Vzz comes out as +5.04 (asymmetry 0.00) at Ce. That isn't given as a value, since the f shell may be partly filled, and this calculation can't be relied on for which of its orbitals are filled.", "By Löwdin's projections, Sb's p orbital along the axis of Vzz holds 0.78 electrons, and the two across it 0.80 each on average. These counts move charge from anions to cations, so they compare only between sites with like neighbours, and to about 0.03 electron. In our tests an imbalance of under 0.2 electron followed the gradient poorly.", "The remaining notes are on the crystal's structure and ground state.", "In r²SCAN+rVV10, a gap as narrow as this crystal's is often half the real one, or less.", "Spin–orbit coupling takes the ground state's density of states at the Fermi level from 0.00 to 0.21 per eV per atom."]}, "run_times": {"this_property": ["r²SCAN+rVV10 single point with electric field gradients, 2 runs (15 atoms): 61 s (6×6×6 k-mesh) and 99 s (448 k-points) on 16 vCPUs (Intel Xeon).", "r²SCAN+rVV10 single point (15 atoms, 6×6×6 k-mesh): 87 s on 16 vCPUs (Intel Xeon).", "Together these used 66 vCPU-minutes."]}}